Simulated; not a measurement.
{"formula": "Sc5Bi", "space_group": "Cmmm", "property": "magnetic ground state among collinear orders", "method": {"name": "r²SCAN", "program": "dft", "known_error": "On metals with no moment on V to Ni or in an f shell in our tests, it told rightly whether a magnet has a net moment or is an antiferromagnet in 4 of 7, gave moments to 7 of 18 that have no magnetic order, and made weak magnets' moments several times too large. Its competing phases and elements may have used any of our builds. Put on one zero, their energies agreed within 0.13 meV per atom in nine of ten, but about one magnetic run in fifty ended in another state."}, "notes": ["The moments are spins alone, and a site's is that within a sphere whose radius is about 0.4 of its atom's shortest bond.", "A label such as Sc1 counts that element's sites, in the structure's order.", "The values with spin–orbit coupling rest on a further run, with no atom moved and the spins started along c. All the others leave it out.", "The polarisation is averaged over about 0.1 eV.", "r²SCAN can give a metal moments that are too large, or that the real one lacks, and can choose the wrong order."], "caution": "Some of these results are doubtful; see the notes after them.", "values": {"magnetic_order": "ferromagnetic", "kind_of_order_is_decided_in_this_method": true, "net_moment_μB_per_formula_unit": 3.5, "magnetisation_T": 0.28, "site_moments_μB": {"Sc1": 0.65, "Sc2": 0.47, "Sc3": 0.41, "Bi": -0.05}, "spin_polarisation_at_fermi_level_percent": 28, "with_spin_orbit": {"sizes_of_spin_moments_μB": {"Sc": {"from": 0.4, "to": 0.65}}, "net_spin_moment_μB_per_formula_unit": 3.48}, "without_it_on_the_same_k_points": {"sizes_of_spin_moments_μB": {"Sc": {"from": 0.4, "to": 0.64}}, "net_spin_moment_μB_per_formula_unit": 3.47}, "list_of_orders": [{"order": "parallel spins", "energy_meV_per_magnetic_atom": 0}, {"order": "spins opposed in none of the Sc2–Sc3 pairs at 3.16 Å, all of the Sc2–Sc2 pairs at 3.26 Å, none of the Sc1–Sc3 pairs at 3.31 Å and none of the Sc1–Sc1 pairs at 4.44 Å", "energy_meV_per_magnetic_atom": 8.5}, {"order": "spins opposed in none of the Sc2–Sc2 pairs at 3.26 Å and all of the Sc1–Sc1 pairs at 4.44 Å (0.5 μB on only 3/5 of the Sc)", "energy_meV_per_magnetic_atom": 13.6}]}, "structure": {"cell": {"a": 4.495, "b": 14.646, "c": 4.439}, "sites": [["Sc", "2a", 0, 0, 0], ["Sc", "4i", 0, 0.3306, 0], ["Sc", "4j", 0, 0.1673, 0.5], ["Bi", "2c", 0.5, 0, 0.5]], "relaxed_in": "r²SCAN", "starting_structure": "a calculated one from the Alexandria database"}, "ground_state": {"method": "r²SCAN", "program": "dft", "energy_above_hull_meV_per_atom": 76}, "notes_on_the_results": {"notes": ["By their coarse meshes of k-points, the list's energies can be several meV off.", "This is the lowest state found from 26 collinear starts. The list's distances and energies, per Sc, are from rougher runs with fewer k-points, on the structure relaxed from parallel spins. With the two compared states relaxed and with the full k-points, the best other state lies 4.9 meV per Sc higher. The list leaves out further states, from +18.2 up."]}}